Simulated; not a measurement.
{"formula": "YAmN2", "space_group": "R-3m", "property": "orbital make-up of the electronic states", "method": {"name": "r²SCAN, with Löwdin's projections of the states", "program": "our DFT code", "known_error": "In our tests on 61 crystals, our DFT code and VASP agreed within 0.05 eV on a centre and 1 point on a share nine times in ten, but another choice of orbitals often changes a share by 10 to 60% of itself, and typically moves a centre by 0.1 eV, or by 0.3 for an early metal's d and 0.7 for a metal's p."}, "notes": ["Our DFT code projects the states on free atoms' orbitals, made orthogonal by Löwdin's method, and our own script averages over energy, so counts and shares are approximate.", "A shell's centre is the mean energy of the middle 80% of its filled states, over all its element's atoms, and its marks are the means around their 10% and 90% points. Its count includes its share of the bonds, so a formally empty shell has one too.", "What a shell has below the lowest energy that is counted, as in the 2s bands of N, O and F, is left out, so its count can be short.", "Energies are from the Fermi level, and states are counted down to −12 eV. A shell may have gaps between its marks, so its centre is a mean and needn't be a level. Weight in a distant band can pull a mark far out, and the centre too.", "In reality the 5f states of Am are much changed by spin–orbit coupling and by correlation, which are left out, so their figures are only a rough guide.", "Densities of states are of both spins, and are converged to about 5%, except beside narrow peaks and in dips. Those at the Fermi level are averaged over about 0.1 eV, so beside a steep edge they take in its tail.", "The rest of the states lies in shells that aren't named, such as most elements' outer s, or in no orbital, as between the atoms. Most metals' empty p shells aren't projected on, so their neighbours' counts and shares take in part of that weight.", "The d shells of Y and Am are wide enough to take in part of the neighbours' states, so their weight in the filled states and at the Fermi level can be too high.", "The remaining notes are on the crystal's structure and ground state.", "Nearly all the compounds of Am from which the hull is built are copies of like elements' compounds, so a missing competing phase is likelier than usual.", "A partly filled 5f shell has several states in r²SCAN, and a calculation can end in one that is up to 0.1 eV per atom above the lowest, with another gap and another ranking of the magnetic orders. In our tests, r²SCAN's volumes for metals with moments on americium ran from 4 to 15% too large. In our tests against measurement, r²SCAN bound trivalent americium too weakly, by about 0.8 eV for each Am atom, and tetravalent by 0.4. So it can make americium divalent where it really isn't.", "The ground state's moments on americium are the spins alone, without the orbital moments that spin–orbit coupling brings. In trivalent americium, the usual kind, the orbital moment cancels the spin, so americium may really have no moment.", "DFT can miss strong correlation in the 5f bands of americium, so the real states at the Fermi level may be quite different.", "r²SCAN can give a metal moments that are too large, or that the real one lacks, and can choose the wrong order."], "structure": {"cell": {"a": 3.495, "c": 17.14}, "sites": [["Y", "3a", 0, 0, 0], ["Am", "3b", 0, 0, 0.5], ["N", "6c", 0, 0, 0.2508]], "relaxed_in": "r²SCAN", "starting_structure": "a guess, made by putting other elements into another crystal's structure, with its cell estimated from like compounds, by learned potentials and a fit to DFT's volumes"}, "values": {"filled_shells": {"Y 4d": {"electrons_per_atom": 1.4, "centre_eV": -2.72, "lower_mark_eV": -4.2, "upper_mark_eV": -0.8}, "Am 6d": {"electrons_per_atom": 1.5, "centre_eV": -2.88, "lower_mark_eV": -4.3, "upper_mark_eV": -1.0}, "Am 5f": {"electrons_per_atom": 6.3, "centre_eV": -0.89, "lower_mark_eV": -2.3, "upper_mark_eV": -0.3}, "N 2p": {"electrons_per_atom": 4.0, "centre_eV": -2.78, "lower_mark_eV": -4.0, "upper_mark_eV": -1.9}}, "states_at_the_fermi_level_per_eV_per_atom": 0.49, "mean_states_per_eV_per_atom_in_ranges_from_the_fermi_level": {"−1.5 to 0 eV": 1.0, "−0.3 to 0 eV": 0.57, "0 to 0.3 eV": 0.51, "0 to 1.5 eV": 0.28}, "shares_at_the_fermi_level_percent": {"Am 5f": 69, "N 2p": 14, "Y 4d": 8, "Am 6d": 6, "the rest": 2}, "states_at_the_fermi_level_per_eV_per_atom_of_its_element": {"Y 4d": 0.17, "Am 6d": 0.12, "Am 5f": 1.36, "N 2p": 0.13}}, "ground_state": {"method": "r²SCAN", "program": "our DFT code", "energy_above_hull_meV_per_atom": 29, "magnetic_order": "ferromagnetic"}, "notes_on_the_results": {"notes": ["Within 1.5 eV of the Fermi level the density of states, per eV and atom and averaged over about 0.1 eV, is highest (2.11) at −0.90 eV. It stays above half of that from −1.13 to −0.48 eV. Unaveraged, it is under 0.002, as in a gap or a very light band, from about −1.58 to −1.28 eV.", "The remaining notes are on the crystal's structure and ground state.", "Spin–orbit coupling takes the ground state's density of states at the Fermi level from 0.49 to 0.63 per eV per atom."]}, "run_times": {"this_property": ["Our DFT code, r²SCAN single point with density of states (4 atoms, 12×12×12 k-mesh, 22×22×22 k-mesh for the density of states, spin-polarised): 45 s on 16 vCPUs (Intel Xeon)."]}}